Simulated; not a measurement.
{"formula": "Ca2Mg", "space_group": "P4/mmm", "property": "orbital make-up of the electronic states", "method": {"name": "r²SCAN, with Löwdin's projections of the states", "program": "our DFT code", "known_error": "In our tests on 61 crystals, our DFT code and VASP agreed within 0.05 eV on a centre and 1 point on a share nine times in ten, but another choice of orbitals often changes a share by 10 to 60% of itself, and typically moves a centre by 0.1 eV, or by 0.3 for an early metal's d and 0.7 for a metal's p."}, "notes": ["Our DFT code projects the states on free atoms' orbitals, made orthogonal by Löwdin's method, and our own script averages over energy, so counts and shares are approximate.", "Densities of states are of both spins, and are converged to about 5%, except beside narrow peaks and in dips. Those at the Fermi level are averaged over about 0.1 eV, so beside a steep edge they take in its tail.", "The rest of the states lies in shells that aren't named, such as most elements' outer s, or in no orbital, as between the atoms. Most metals' empty p shells aren't projected on, so their neighbours' counts and shares take in part of that weight.", "The empty d shell of Ca is projected on for the shares, and not for the counts.", "The d shell of Ca is wide enough to take in part of the neighbours' states, so its weight at the Fermi level can be too high."], "values": {"states_at_the_fermi_level_per_eV_per_atom": 0.9, "mean_states_per_eV_per_atom_in_ranges_from_the_fermi_level": {"−1.5 to 0 eV": 0.67, "−0.3 to 0 eV": 0.97, "0 to 0.3 eV": 0.79, "0 to 1.5 eV": 0.96}, "shares_at_the_fermi_level_percent": {"Ca 3d": 62, "the rest": 38}, "states_at_the_fermi_level_per_eV_per_atom_of_its_element": {"Ca 3d": 0.84}}, "structure": {"cell": {"a": 3.979, "c": 13.387}, "sites": [["Ca", "1a", 0, 0, 0], ["Ca", "1d", 0.5, 0.5, 0.5], ["Ca", "2g", 0, 0, 0.295], ["Mg", "2h", 0.5, 0.5, 0.1481]], "relaxed_in": "r²SCAN", "starting_structure": "a calculated one from the Alexandria database"}, "ground_state": {"method": "r²SCAN", "program": "our DFT code", "energy_above_hull_meV_per_atom": 13, "magnetic_order": "none"}, "notes_on_the_results": {"notes": ["This analysis names no shell of its elements.", "Within 1.5 eV of the Fermi level the density of states, per eV and atom and averaged over about 0.1 eV, is highest (1.44) at +0.90 eV. Within 1.5 eV of the Fermi level it is lowest (0.46) at −1.45 eV."]}, "run_times": {"this_property": ["Our DFT code, r²SCAN single point with density of states (6 atoms, 243 k-points, 1,445-point k-mesh for the density of states): 48 s on 4 vCPUs (Intel Xeon)."]}}